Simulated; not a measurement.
{"formula": "ScNiBi", "space_group": "F-43m", "property": "Pockels effect", "method": {"name": "r²SCAN perturbation theory for χ⁽²⁾, the Raman tensors, the Born charges and the vibrations at Γ, in a clamped cell at 0 K and at low optical frequency", "program": "The DFT code, with our own scripts for combining those by Veithen, Gonze and Ghosez's formula", "known_error": "The error of these figures isn't known, since our tests against measurement counted no such run."}, "notes": ["A direction in square brackets is a lattice vector's.", "If spin–orbit coupling, which this response leaves out, makes the real gap narrower than r²SCAN's is without it, the electrons' response is probably larger, and if it closes or inverts the gap these values don't hold.", "The remaining notes are on the crystal's structure and ground state.", "Without spin–orbit coupling, the gap in r²SCAN of a compound of Pb, Bi or Po can be far wider than the real one, as it is in PbTe and Bi₂Te₃."], "structure": {"cell": {"a": 6.21}, "sites": [["Sc", "4a", 0, 0, 0], ["Ni", "4c", 0.25, 0.25, 0.25], ["Bi", "4b", 0.5, 0.5, 0.5]], "relaxed_in": "r²SCAN", "starting_structure": "a calculated one from the Materials Project"}, "values": {"largest_r_pm_per_V": null, "largest_n3r_pm_per_V": null, "largest_n3r_over_the_permittivity_along_the_field_pm_per_V": null}, "ground_state": {"method": "r²SCAN", "program": "dft", "energy_above_hull_meV_per_atom": 0, "magnetic_order": "none"}, "notes_on_the_results": {"notes": ["This run failed a check, so its figures are only in these notes, as calculated, and aren't given as values. In r²SCAN the gap is only 0.26 eV, which is too small for us to rely on a response of third order.", "The electrons' response keeps r²SCAN's own gap, which is about 0.3 eV on its k-mesh, though a mesh can miss the band edges. The cell is clamped, as above its acoustic resonances, so the part that a piezoelectric strain adds is left out.", "r in pm/V, with its electrons' and its ions' parts in brackets, and x, y and z along a, b and c: r₄₁ = +4.59 (+5.40, −0.81), and symmetry gives the rest.", "The largest coefficient for any polarisation of the light and direction of the field is 5.30 pm/V, for light polarised along [111] and a field along [111]. The clamped permittivity along that field is 23.7.", "Of that coefficient, taken as positive, the electrons give +6.24 pm/V and the ions −0.93. The ions' largest parts come from the vibrations at 221 cm⁻¹ (−0.47 pm/V, with its kinetic energy 74% on Sc and 24% on Ni) and 177 cm⁻¹ (−0.46 pm/V, with 57% on Ni, 31% on Bi and 12% on Sc).", "The electrons' refractive index n at low frequency is 4.414. A field E changes the refractive index n by −n³rE/2.", "The product n³r reaches 456 pm/V, for about the same light and field as r.", "The ratio of n³r to the clamped permittivity along the field reaches 19.3 pm/V, for about the same light and field as r."]}, "run_times": {"this_property": ["r²SCAN DFPT Raman tensors and χ⁽²⁾ with their ground state (3 atoms, 6×6×6 k-mesh, 9×9×9 k-mesh for the density and further k-points of its own for the field's response): 19 s on 16 vCPUs (AMD EPYC).", "r²SCAN DFPT Γ-point phonons, permittivity and Born charges with their ground state (3 atoms, 7×7×7 k-mesh, 7×7×7 k-mesh for the density and further k-points of its own for the field's response): 20 s on 4 vCPUs (AMD EPYC).", "Together these used 6.4 vCPU-minutes."]}}